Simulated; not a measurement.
{"formula": "MgCo2V2O8", "space_group": "C2/m", "property": "band gap", "method": {"name": "HSE06, without phonons or spin–orbit coupling", "program": "dft", "known_error": "In our tests on 44 magnetic insulators of 3d metals, HSE06 missed the measured gap, mostly an edge of absorption, by 0.7 eV on average, and was usually too wide."}, "notes": ["Whether the gap is direct is judged in the zone of the magnetic cell, which is twice as large as the crystal's primitive cell and folds its bands.", "Excitations within a partly filled d shell can absorb light far below this gap.", "The remaining notes are on the crystal's structure and ground state.", "r²SCAN+U can choose the wrong magnetic order, or give one to a crystal that really has none."], "caution": "The crystal's structure or ground state is in some doubt; see the notes after the results.", "structure": {"cell": {"a": 9.871, "b": 5.962, "c": 5.778, "beta": 122.76}, "sites": [["Mg", "2a", 0, 0, 0], ["Co", "4f", 0.25, 0.25, 0.5], ["V", "4i", 0.3771, 0, 0.1237], ["O", "4i", 0.2453, 0, 0.2503], ["O", "4i", 0.2647, 0, 0.7725], ["O", "8j", 0.0044, 0.2675, 0.7639]], "relaxed_in": "r²SCAN+U (U = 2.3 eV on Co and 1 eV on V)", "starting_structure": "a calculated one from the Materials Project"}, "values": {"band_gap_eV": 3.66, "gap_type": "indirect", "least_direct_gap_eV": 3.73, "sizes_of_the_largest_moments_within_atomic_spheres_μB": {"Co": 2.61}}, "ground_state": {"method": "r²SCAN+U", "program": "dft", "energy_above_hull_meV_per_atom": 19, "band_gap_eV": 2.73, "magnetic_order": "antiferromagnetic"}, "notes_on_the_results": {"notes": ["The remaining notes are on the crystal's structure and ground state.", "Learned potentials relaxed some other structures of this formula and put them higher, and DFT didn't calculate them, so one may still be lower."]}, "run_times": {"this_property": ["HSE06 single point with band energies (26 atoms, 30 k-points, bands at 10 k-points, spin-polarised): 2.1 min on 16 vCPUs (AMD EPYC)."]}}